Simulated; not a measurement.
{"formula": "HgCdO2", "space_group": "R-3m", "property": "point defect", "of": {"defect": "Ni on Cd's site"}, "method": {"name": "r²SCAN supercell at one k-point, searched from several starting structures in PBEsol, relaxed in VASP, given its energies by single points in our DFT code, corrected for its size, and set against HSE06's band edges", "program": "VASP 6.6.1 for the supercells' structures, with our DFT code for their energies, our DFT code for the band edges and the permittivity, and pydefect 0.10.1 for the correction", "known_error": "Twenty-nine levels of Ti to Cu, nearly all in tetrahedral semiconductors, were 0.2 eV from measured ones on average, but both in gaps of over 3.5 eV were 0.8 too high; formation energies were 0.5 eV off for Schottky and Frenkel pairs, nearly all in halides, and a like calculation of neutral oxygen vacancies was 0.8 eV off. All those tests but the oxygen vacancies' had VASP's energies for the supercells, and not our DFT code's. The cells weren't relaxed again in our DFT code, which would usually change the energies only slightly. A capture's relaxation and emission peak are more sensitive to that."}, "notes": ["Charges from +2 to −2 were calculated, in a supercell of 48 atoms whose images lie 9.6 Å apart. There, at one mean-value k-point, away from Γ, VASP relaxed 25 defect structures with PBEsol, and then, with r²SCAN, the best at each charge that the defect held. A relaxation stops, often at its first step in the second functional, once it is predicted to gain under 4 meV more in the first or 8 meV in the second, and that gain is counted. One that runs out of steps may have up to 50 meV left. The size correction (after Kumagai and Oba) uses a static permittivity of 7.4 to 10.5 by axis.", "Where Ni has a partly filled d or f shell, its levels are less sure, since r²SCAN misplaces such a shell.", "The remaining notes are on the crystal's structure and ground state.", "The gap of an oxide of Zn, Cd, In or tetravalent Sn in r²SCAN is often half the real one."], "caution": "Some of these results are doubtful; see the notes after them.", "structure": {"cell": {"a": 3.49, "c": 18.682}, "sites": [["Hg", "3a", 0, 0, 0], ["Cd", "3b", 0, 0, 0.5], ["O", "6c", 0, 0, 0.1057]], "relaxed_in": "r²SCAN", "starting_structure": "a calculated one from the Materials Project"}, "values": {"host_band_gap_eV": 1.92, "stable_charges": [2, 1, 0], "transition_levels": [{"charges": "+2/+1", "above_valence_band_eV": 0.44, "below_conduction_band_eV": 1.48}, {"charges": "+1/0", "above_valence_band_eV": 0.95, "below_conduction_band_eV": 0.97}], "formation_energy_with_fermi_level_at_valence_band_top_eV": {"+2": -0.92, "+1": -0.48, "0": 0.47}, "formation_energy_with_fermi_level_in_mid_gap_eV": 0.47, "growth_for_these_energies": {"chemical_potentials_from_elements_at_0_K_eV": {"Ni": -1.45, "Cd": -1.61}, "in_equilibrium_with": ["elemental Hg", "solid CdO from the Materials Project", "solid Ni₇O₈ from our own calculations"]}, "unpaired_electrons": {"+2": 0, "+1": 1, "0": 2}, "capture_of_a_carrier": {"charge_before": 1, "captures": "electron", "zero_phonon_line_eV": 0.97, "relaxation_energy_eV": 0.56, "mean_phonon_energy_meV": 52, "huang_rhys_factor": 10.7, "classical_barrier_to_nonradiative_capture_eV": 0.08, "emission_peak_if_radiative_eV": null, "emission_width_at_300_K_eV": null}}, "ground_state": {"method": "r²SCAN", "program": "our DFT code", "energy_above_hull_meV_per_atom": 0, "magnetic_order": "none"}, "notes_on_the_results": {"notes": ["Aligned by the mean electrostatic potential, HSE06's valence-band top lies 0.70 eV below r²SCAN's, and its conduction-band bottom 0.35 eV above r²SCAN's, whose gap is 0.87 eV with the supercell's settings. These values leave out spin–orbit coupling, which widens the ground state's gap by 0.04 eV. Unless it is said below, a deep level stays put while those edges move, so its depth changes by that edge's shift.", "The formation energies and levels are from single points in our DFT code with r²SCAN, at the same k-point, on the structures that VASP relaxed: the perfect cell's and the defect's at charges of +2, +1 and 0. The elements' energies are our DFT code's too, as the chemical potentials are. The structures, the spins, the orbitals that decide which states count and the relaxation that follows a capture are VASP's. So are r²SCAN's own gap and band edges above.", "At a charge of 0, with two unpaired electrons and 84% of the atoms' spin on one Ni, it has 6 O at 2.08 Å, where Cd had 6 O at 2.31 Å. At a charge of +1, with one unpaired electron and 74% of the atoms' spin on one Ni, it has 6 O at 1.94 to 2.12 Å, where Cd had 6 O at 2.31 Å. At a charge of +2, it has 6 O at 1.93 Å, where Cd had 6 O at 2.31 Å.", "By these energies the crystal can't form from O₂ at 1000 K and 1 bar (−1.10 eV for O), so the growth that needs the least of that gas is taken, whether or not it is the best.", "At a charge of +1 the defect can capture an electron from the conduction-band bottom, which frees 0.97 eV. The atoms then move, by 3.2 amu^½ Å in mass-weighted distance, and give 0.56 eV to phonons, so the emission peaks at 0.41 eV. Of that relaxation, 0.14 eV is the correction for the cell's size, mostly for the ions' polarisation beyond it. The motion and its forces are only those within the cell. By the forces that set off that motion, the phonons' mean energy is 52 meV, and so the Huang–Rhys factor is 11. That makes the band 0.40 eV wide at half its height in the cold, and 0.46 eV at 300 K. The two states' parabolas cross 0.08 eV up, which is the classical barrier to capture without light. Any error in HSE06's gap passes into these energies. Stiff modes rule the phonons' mean energy, so the Huang–Rhys factor is a lower bound. This isn't the light of a transition within Ni's own d or f shells, which wasn't calculated. By these energies so much of what the capture frees goes to phonons that it would hardly give light, so its peak and width are only for information. In our tests in GaN, this method's emission peaks were 0.15 to 0.9 eV too low.", "With the Fermi level less than 0.48 eV above the valence-band top its energy is below zero, so it would form until it had pushed the Fermi level back.", "The level (+2/+1) lies inside r²SCAN's own valence band, and would leave the gap if it moved with that edge to HSE06's. An electron that might trap itself beside it wasn't sought. Only the nearest neighbours are listed, so longer bonds may be left out."]}, "run_times": {"this_property": ["Our DFT code, HSE06 single point (4 atoms, 256 k-points): 15 s on 16 vCPUs (AMD EPYC).", "Our DFT code, r²SCAN single point with band energies (4 atoms, 432 k-points, bands at 4 k-points): 5 s on 4 vCPUs (AMD EPYC).", "Our DFT code, r²SCAN DFPT Γ-point phonons, permittivity and Born charges with their ground state (4 atoms, 432 k-points, 1,372-point k-mesh for the density and further k-points of its own for the field's response): 41 s on 16 vCPUs (AMD EPYC).", "pydefect, finite-size charge corrections, 23 runs: 2 to 3 s each on 4 vCPUs (AMD EPYC), summing to 49 s.", "Our DFT code, r²SCAN single point, 4 runs (48 atoms, 1 k-point): from 37 s to 1.8 min (spin-polarised, charged cell) on 4 vCPUs (Intel Xeon), summing to 5.0 min.", "Its runs, timed or not, include those on the perfect crystal, and any on an element, but not those behind its hull of competing phases."]}}